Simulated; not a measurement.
{"formula": "TeO2", "space_group": "C2/c", "property": "electric field gradients and quadrupole couplings", "method": {"name": "r²SCAN+rVV10", "program": "dft", "known_error": "In our tests on 74 crystals, 83 quadrupole couplings of various elements lay typically 10% from the measured ones, and within 25% four times in five, though small ones can be far off."}, "notes": ["The gradients are for atoms at rest. Vzz is the tensor's principal value of largest size. A coupling is the size of eQVzz/h, for the isotope's tabulated quadrupole moment Q (Stone, IAEA, INDC(NDS)-0833, 2021).", "Spin–orbit coupling is left out, which can move the gradients at and beside Te. In our tests it moved some heavy elements' by next to nothing, and Bi's in Bi₂Se₃ by over half.", "The remaining notes are on the crystal's structure and ground state.", "The gap in r²SCAN+rVV10 is typically 20 to 30% too narrow, by our tests."], "structure": {"cell": {"a": 7.236, "b": 4.925, "c": 5.256, "beta": 101}, "sites": [["Te", "4e", 0, 0.1785, 0.25], ["O", "8f", 0.1559, 0.0791, 0.6155]], "relaxed_in": "r²SCAN+rVV10", "starting_structure": "a calculated one from the Alexandria database"}, "values": {"sites": {"Te": {"Vzz_1e21_V_per_m2": -50.3, "asymmetry": 0.4}, "O": {"Vzz_1e21_V_per_m2": 10.5, "asymmetry": 0.74, "Vzz_axis": "at 22° to its shortest bond (to Te)", "isotope": "17O", "quadrupole_coupling_size_MHz": 6.5, "highest_NQR_line_MHz": 1.8}}}, "ground_state": {"method": "r²SCAN+rVV10", "program": "dft", "energy_above_hull_meV_per_atom": 11, "magnetic_order": "none"}, "notes_on_the_results": {"notes": ["By Löwdin's projections, O's p orbital along the axis of Vzz holds 1.47 electrons, and the two across it 1.78 each on average. These counts move charge from anions to cations, so they compare only between sites with like neighbours, and to about 0.03 electron. In our tests such counts followed large changes of a gradient, but not always those of about 10%.", "The remaining notes are on the crystal's structure and ground state.", "The crystal lies 11 meV per atom above another structure of this formula, a measured one (COD 1530871) in space group P4_32_12, whose strongest bonds, judged by their lengths, form a three-dimensional network."]}, "run_times": {"this_property": ["r²SCAN+rVV10 single point with electric field gradients (6 atoms, 400 k-points): 8 s on 4 vCPUs (AMD EPYC).", "r²SCAN+rVV10 single point (6 atoms, 400 k-points): 10 s on 4 vCPUs (AMD EPYC).", "Together these used 72 vCPU-seconds."]}}